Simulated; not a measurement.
{"formula": "AgIrVO6", "space_group": "P-31c", "property": "plasma frequency and Fermi velocity", "method": {"name": "r²SCAN", "program": "The DFT code and BoltzTraP2 26.3.1", "known_error": "In our tests on 28 metals, its plasma frequencies missed the measured ones by 13% in the median and were mostly too high, most of all in the magnets Fe and FeSn, at 1.7 and 2.6 times the measured."}, "notes": ["BoltzTraP2 interpolated the bands from 368 irreducible k-points. The sums over the Fermi surface are at 300 K, without spin–orbit coupling, averaged over magnetic domains. The plasma frequency is Drude's, unscreened. All electrons are taken to have one mean free path λ, which isn't calculated. Correlations that make electrons heavier are left out.", "These are the figures of the magnetic order that is given, and can change much with that order.", "The remaining notes are on the crystal's structure and ground state.", "Without a U, r²SCAN can turn an insulating oxide or halide with moments into a metal.", "The magnetic orders were compared without spin–orbit coupling, which is strong on Ir, and can change which is lowest.", "r²SCAN can give a metal moments that are too large, or that the real one lacks, and can choose the wrong order."], "caution": "Some of these results are doubtful; see the notes after them.", "values": {"plasma_frequency_eV": 0.72, "rms_fermi_velocity_1e5_m_per_s": 1.19, "resistivity_times_mean_free_path_1e-16_ohm_m2": 122, "lowest_plasma_frequency_eV": 0.69, "highest_plasma_frequency_eV": 0.74, "resistivity_times_mean_free_path_along_best_axis_1e-16_ohm_m2": 118, "resistivity_times_mean_free_path_along_worst_axis_1e-16_ohm_m2": 131}, "structure": {"cell": {"a": 5.063, "c": 9.435}, "sites": [["Ag", "2b", 0, 0, 0], ["Ir", "2c", "1/3", "2/3", 0.25], ["V", "2d", "2/3", "1/3", 0.25], ["O", "12i", 0.0072, 0.3778, 0.6395]], "relaxed_in": "r²SCAN", "starting_structure": "a calculated one from the Alexandria database"}, "ground_state": {"method": "r²SCAN", "program": "dft", "energy_above_hull_meV_per_atom": 102, "magnetic_order": "antiferromagnetic"}, "notes_on_the_results": {"notes": ["The plasma frequency is 0.74 eV in the ab plane and 0.69 along c, with a root mean square of 0.72. On their own k-mesh, these sums have 0.16 states per eV and atom at the Fermi level.", "The resistivity times λ is 118 × 10⁻¹⁶ Ω m² in the ab plane and 131 along c, with a harmonic mean of 122.", "In this method it has few carriers, whose number rests on a slight overlap of the bands, so these figures are only rough.", "The remaining notes are on the crystal's structure and ground state.", "In its magnetic order, a distortion shifts atoms by up to 0.03 Å, which is averaged out in the structure that is given."]}, "run_times": {"this_property": ["r²SCAN single point with band energies, 8 runs (36 atoms, 300 k-points, spin-polarised): from 1.7 min to 5.2 min (both of those: bands at 160 k-points) on 16 vCPUs, summing to 29 min.", "BoltzTraP2, band interpolation and Boltzmann transport, 3 runs (36 atoms): from 3 s (20 bands, 55 irreducible k-points) to 5 s (20 bands, 368 irreducible k-points) on 4 vCPUs (AMD EPYC), summing to 12 s.", "Together these used 7.7 vCPU-hours."]}}